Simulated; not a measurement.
{"formula": "AuSe3", "space_group": "Pnma", "property": "electric field gradients and quadrupole couplings", "method": {"name": "r²SCAN+rVV10", "program": "dft", "known_error": "These runs use's own PAW data, which differ from the ground state's."}, "notes": ["The gradients are for atoms at rest. Vzz is the tensor's principal value of largest size. A coupling is the size of eQVzz/h, for the isotope's tabulated quadrupole moment Q (Stone, IAEA, INDC(NDS)-0833, 2021). A site's number counts its element's sites in the structure's order.", "Spin–orbit coupling is left out, which can move the gradients at and beside Au. In our tests it moved some heavy elements' by next to nothing, and Bi's in Bi₂Se₃ by over half."], "caution": "Some of these results are doubtful; see the notes after them.", "values": {"sites": {"Au": {"Vzz_1e21_V_per_m2": 27.7, "asymmetry": 0.24, "Vzz_axis": "at 85° to its shortest bond (to Se)", "isotope": "197Au", "quadrupole_coupling_size_MHz": 367, "highest_NQR_line_MHz": 185}, "Se1": {"Vzz_1e21_V_per_m2": -58.0, "asymmetry": 0.56}, "Se2": {"Vzz_1e21_V_per_m2": 33.0, "asymmetry": 0.85}}}, "structure": {"cell": {"a": 7.456, "b": 7.073, "c": 8.184}, "sites": [["Au", "4c", 0.0806, 0.25, 0.2602], ["Se", "4c", 0.1576, 0.25, 0.8582], ["Se", "8d", 0.171, 0.519, 0.6808]], "relaxed_in": "r²SCAN+rVV10", "starting_structure": "a calculated one from the Alexandria database"}, "ground_state": {"method": "r²SCAN+rVV10", "program": "dft", "energy_above_hull_meV_per_atom": 127, "magnetic_order": "none"}, "notes_on_the_results": {"notes": ["By Löwdin's projections in the DFT code, Au's d orbitals hold 9.55 electrons, and dxy + dx²−y² − (dxz + dyz)/2 − dz² is −0.25, with z along the axis of Vzz. These counts move charge from anions to cations, so they compare only between sites with like neighbours, and to about 0.03 electron. A positive imbalance makes Vzz more positive, but uneven p orbitals, which aren't counted, often outweigh it.", "The gradient at Au is less sure than the known error says. Those of linear gold(I) were 11 to 38% too small, and those of square-planar gold(III) up to 1.9 mm/s off, most of all where the measured one is near zero.", "At Se1 and Se2, a coarser mesh of k-points may change the gradient by up to a quarter, or by 0.04 × 10²¹ V/m² where it is small.", "Where the asymmetry is near 1, Vzz's sign and axis say little."]}, "run_times": {"this_property": ["r²SCAN+rVV10 single point with electric field gradients (16 atoms, 490 k-points): 8.7 min on 4 vCPUs (Intel Xeon).", "r²SCAN+rVV10 single point with electric field gradients on a coarser k-mesh as a check (16 atoms, 200 k-points): 1.7 min on 4 vCPUs (Intel Xeon).", "r²SCAN+rVV10 single point (16 atoms, 200 k-points): 32 s on 16 vCPUs (Intel Xeon).", "Together these used 50 vCPU-minutes."]}}